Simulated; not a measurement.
{"material": "amorphous Sr₀.₈Al₀.₂O₁.₁ on GaN", "family": "amorphous insulators on GaN and silicon carbide", "design": {"channel": "GaN", "host": "Sr", "guest": "Al", "share": 0.2, "nitrogen": 0}, "what": "one periodic stack of amorphous Sr₀.₈Al₀.₂O₁.₁ and GaN(0001), with two interfaces", "formula": "Al10Ga120Sr40H18N120O64", "method": "Quenched from the melt with the learned potential PET-MAD, and partly relaxed in r²SCAN with the channel's inner planes held. The barriers use this stack's line-up, HSE06 edges for the channel, and dielectric-dependent PBE0 edges for the vibrating glass. The channel is two mirrored halves, whose backs are capped with hydrogen and face each other across a gap.", "check_against_measurements": {"summary": "Barriers for holes were compared with 18 photoemission values from three groups, mostly of simple oxides on GaN. A change of insulator within one group's values was 0.63 eV off, against 1.03 eV for predicting no change, but among the metal oxides alone it was hardly better than predicting no change. Barriers for electrons failed the same check (1.6 eV off, no better than no change), and oxynitrides, the interface's own dipole and the other properties are unchecked.", "properties": {"barrier for holes": {"bar": "missed, with an error in a change of 0.63 eV, where 0.5 was allowed and predicting no change gives 1.03", "least_change_taken_as_resolved": "0.65 eV"}}, "failed": {"barrier for electrons": "an error in a change of 1.63 eV, against a bar of 0.50 and 1.60 for predicting no change"}}, "known_limit": "Against 12 measured cases on GaN and SiC, ten of this method's conduction edges were within about 0.8 eV, as often high as low. MgO's was about 3 eV too low, and that of an oxide of Al and Ti 1.5 eV too high. So a change in the barrier for electrons between insulators was no better than predicting none.", "caveats": ["By our own rule, a cell is partly crystallised if its cations' strongest Bragg peak is over half a perfect crystal's. Glassy ones have 0.15 to 0.4 of it, and some lie between.", "The hybrid's gaps of these glasses can miss those of real films by about 2 eV either way. Silica's is 9.9 eV against a measured 8.9 (Afanas'ev and Stesmans, 2000), and MgO's barriers on GaN are 2.3 eV for holes and 0.1 for electrons, against a measured 1.2 and 2.8 (Supardan and colleagues, 2019)."], "quench_ps": 13.8, "partly_crystallised": false, "strongest_bragg_peak_of_the_cations": 0.159, "barriers_ev": {"electrons": 1.4, "holes": 0.418}, "r2scan_gap_at_one_k_point_ev": 1.55, "largest_force_left_ev_angstrom": 0.018, "structure_from_learned_potential": {"lattice_angstrom": [[9.567, 5.524, 0.0], [-9.567, 5.524, 0.0], [0.0, 0.0, 50.206]], "sites_fractional": [["Ga", 0.0072, 0.5223, 0.5583], ["Ga", 0.1473, 0.8102, 0.5583], ["Ga", 0.0015, 0.9937, 0.56], ["Ga", 0.1667, 0.3372, 0.5523], ["Ga", 0.3342, 0.6663, 0.5608], ["Ga", 0.3336, 0.1684, 0.5598], ["Ga", 0.5039, 0.4986, 0.5605], ["Ga", 0.6741, 0.8413, 0.5595], ["Ga", 0.4966, 0.9992, 0.5626], ["Ga", 0.6672, 0.3287, 0.5582], ["Ga", 0.8324, 0.6617, 0.5473], ["Ga", 0.8407, 0.1706, 0.5624], ["N", 0.1774, 0.6679, 0.5433], ["N", 0.3218, 0.9917, 0.5488], ["N", 0.1655, 0.1676, 0.5467], ["N", 0.3392, 0.5011, 0.5467], ["N", 0.5019, 0.8343, 0.5477], ["N", 0.5007, 0.3318, 0.5456], ["N", 0.6656, 0.6664, 0.5456], ["N", 0.8424, 0.0065, 0.5465], ["N", 0.6681, 0.1614, 0.5474], ["N", 0.832, 0.4938, 0.544], ["N", 0.9979, 0.831, 0.5433], ["N", 0.0023, 0.3458, 0.5472], ["Ga", 0.1686, 0.6669, 0.506], ["Ga", 0.3327, 0.9986, 0.5086], ["Ga", 0.1668, 0.1652, 0.5069], ["Ga", 0.3359, 0.5026, 0.507], ["Ga", 0.4997, 0.8342, 0.5084], ["Ga", 0.5, 0.3333, 0.5073], ["Ga", 0.663, 0.667, 0.5062], ["Ga", 0.8346, 0.0013, 0.5079], ["Ga", 0.6665, 0.1643, 0.5083], ["Ga", 0.8329, 0.4957, 0.5052], ["Ga", 0.003, 0.8364, 0.5051], ["Ga", 0.9977, 0.3341, 0.5072], ["N", 0.0, 0.5, 0.4944], ["N", 0.1667, 0.8333, 0.4944], ["N", 0.0, 0.0, 0.4944], ["N", 0.1667, 0.3333, 0.4944], ["N", 0.3333, 0.6667, 0.4944], ["N", 0.3333, 0.1667, 0.4944], ["N", 0.5, 0.5, 0.4944], ["N", 0.6667, 0.8333, 0.4944], ["N", 0.5, 0.0, 0.4944], ["N", 0.6667, 0.3333, 0.4944], ["N", 0.8333, 0.6667, 0.4944], ["N", 0.8333, 0.1667, 0.4944], ["Ga", 0.0, 0.5, 0.4554], ["Ga", 0.1667, 0.8333, 0.4554], ["Ga", 0.0, 0.0, 0.4554], ["Ga", 0.1667, 0.3333, 0.4554], ["Ga", 0.3333, 0.6667, 0.4554], ["Ga", 0.3333, 0.1667, 0.4554], ["Ga", 0.5, 0.5, 0.4554], ["Ga", 0.6667, 0.8333, 0.4554], ["Ga", 0.5, 0.0, 0.4554], ["Ga", 0.6667, 0.3333, 0.4554], ["Ga", 0.8333, 0.6667, 0.4554], ["Ga", 0.8333, 0.1667, 0.4554], ["N", 0.1667, 0.6667, 0.4426], ["N", 0.3333, 1.0, 0.4426], ["N", 0.1667, 0.1667, 0.4426], ["N", 0.3333, 0.5, 0.4426], ["N", 0.5, 0.8333, 0.4426], ["N", 0.5, 0.3333, 0.4426], ["N", 0.6667, 0.6667, 0.4426], ["N", 0.8333, 1.0, 0.4426], ["N", 0.6667, 0.1667, 0.4426], ["N", 0.8333, 0.5, 0.4426], ["N", 0.0, 0.8333, 0.4426], ["N", 1.0, 0.3333, 0.4426], ["Ga", 0.1667, 0.6667, 0.4037], ["Ga", 0.3333, 1.0, 0.4037], ["Ga", 0.1667, 0.1667, 0.4037], ["Ga", 0.3333, 0.5, 0.4037], ["Ga", 0.5, 0.8333, 0.4037], ["Ga", 0.5, 0.3333, 0.4037], ["Ga", 0.6667, 0.6667, 0.4037], ["Ga", 0.8333, 1.0, 0.4037], ["Ga", 0.6667, 0.1667, 0.4037], ["Ga", 0.8333, 0.5, 0.4037], ["Ga", 0.0, 0.8333, 0.4037], ["Ga", 1.0, 0.3333, 0.4037], ["N", 0.0, 0.5, 0.3909], ["N", 0.1667, 0.8333, 0.3909], ["N", 0.0, 0.0, 0.3909], ["N", 0.1667, 0.3333, 0.3909], ["N", 0.3333, 0.6667, 0.3909], ["N", 0.3333, 0.1667, 0.3909], ["N", 0.5, 0.5, 0.3909], ["N", 0.6667, 0.8333, 0.3909], ["N", 0.5, 0.0, 0.3909], ["N", 0.6667, 0.3333, 0.3909], ["N", 0.8333, 0.6667, 0.3909], ["N", 0.8333, 0.1667, 0.3909], ["Ga", 0.0, 0.5, 0.3519], ["Ga", 0.1667, 0.8333, 0.3519], ["Ga", 0.0, 0.0, 0.3519], ["Ga", 0.1667, 0.3333, 0.3519], ["Ga", 0.3333, 0.6667, 0.3519], ["Ga", 0.3333, 0.1667, 0.3519], ["Ga", 0.5, 0.5, 0.3519], ["Ga", 0.6667, 0.8333, 0.3519], ["Ga", 0.5, 0.0, 0.3519], ["Ga", 0.6667, 0.3333, 0.3519], ["Ga", 0.8333, 0.6667, 0.3519], ["Ga", 0.8333, 0.1667, 0.3519], ["N", 0.1667, 0.6667, 0.3392], ["N", 0.3333, 1.0, 0.3392], ["N", 0.1667, 0.1667, 0.3392], ["N", 0.3333, 0.5, 0.3392], ["N", 0.5, 0.8333, 0.3392], ["N", 0.5, 0.3333, 0.3392], ["N", 0.6667, 0.6667, 0.3392], ["N", 0.8333, 1.0, 0.3392], ["N", 0.6667, 0.1667, 0.3392], ["N", 0.8333, 0.5, 0.3392], ["N", 0.0, 0.8333, 0.3392], ["N", 1.0, 0.3333, 0.3392], ["H", 0.3333, 1.0, 0.3189], ["H", 0.1667, 0.1667, 0.3189], ["H", 0.3333, 0.5, 0.3189], ["H", 0.5, 0.8333, 0.3189], ["H", 0.6667, 0.6667, 0.3189], ["H", 0.6667, 0.1667, 0.3189], ["H", 0.8333, 0.5, 0.3189], ["H", 0.0, 0.8333, 0.3189], ["H", 1.0, 0.3333, 0.3189], ["Ga", 0.9953, 0.4996, 0.9984], ["Ga", 0.1638, 0.8487, 0.003], ["Ga", 0.0199, 0.0009, 0.0029], ["Ga", 0.1647, 0.3264, 0.9994], ["Ga", 0.3282, 0.6711, 0.9963], ["Ga", 0.3166, 0.1523, 0.0028], ["Ga", 0.497, 0.5005, 0.9953], ["Ga", 0.6739, 0.8338, 0.995], ["Ga", 0.505, 0.9988, 0.0129], ["Ga", 0.6572, 0.3248, 0.9978], ["Ga", 0.8405, 0.6697, 0.9977], ["Ga", 0.84, 0.1713, 0.9966], ["N", 0.1643, 0.6751, 0.0113], ["N", 0.3391, 0.0004, 0.0157], ["N", 0.1676, 0.1711, 0.0167], ["N", 0.3313, 0.5037, 0.0101], ["N", 0.5034, 0.8296, 0.0119], ["N", 0.4894, 0.3279, 0.0107], ["N", 0.667, 0.6655, 0.01], ["N", 0.8432, 0.0015, 0.0095], ["N", 0.6732, 0.167, 0.0135], ["N", 0.8244, 0.4944, 0.0114], ["N", 0.9936, 0.8281, 0.0161], ["N", 0.0007, 0.335, 0.0121], ["Ga", 0.1663, 0.6667, 0.0507], ["Ga", 0.3311, 0.0001, 0.0544], ["Ga", 0.1663, 0.1679, 0.0539], ["Ga", 0.3334, 0.4998, 0.0499], ["Ga", 0.5003, 0.8266, 0.0521], ["Ga", 0.4993, 0.3342, 0.0505], ["Ga", 0.6671, 0.6661, 0.0497], ["Ga", 0.8341, 0.0003, 0.05], ["Ga", 0.673, 0.1724, 0.0527], ["Ga", 0.8328, 0.5003, 0.0505], ["Ga", 0.9978, 0.8318, 0.0535], ["Ga", 0.0005, 0.3336, 0.0508], ["N", 0.0, 0.5, 0.0645], ["N", 0.1667, 0.8333, 0.0645], ["N", 0.0, 0.0, 0.0645], ["N", 0.1667, 0.3333, 0.0645], ["N", 0.3333, 0.6667, 0.0645], ["N", 0.3333, 0.1667, 0.0645], ["N", 0.5, 0.5, 0.0645], ["N", 0.6667, 0.8333, 0.0645], ["N", 0.5, 0.0, 0.0645], ["N", 0.6667, 0.3333, 0.0645], ["N", 0.8333, 0.6667, 0.0645], ["N", 0.8333, 0.1667, 0.0645], ["Ga", 0.0, 0.5, 0.1035], ["Ga", 0.1667, 0.8333, 0.1035], ["Ga", 0.0, 0.0, 0.1035], ["Ga", 0.1667, 0.3333, 0.1035], ["Ga", 0.3333, 0.6667, 0.1035], ["Ga", 0.3333, 0.1667, 0.1035], ["Ga", 0.5, 0.5, 0.1035], ["Ga", 0.6667, 0.8333, 0.1035], ["Ga", 0.5, 0.0, 0.1035], ["Ga", 0.6667, 0.3333, 0.1035], ["Ga", 0.8333, 0.6667, 0.1035], ["Ga", 0.8333, 0.1667, 0.1035], ["N", 0.1667, 0.6667, 0.1162], ["N", 0.3333, 1.0, 0.1162], ["N", 0.1667, 0.1667, 0.1162], ["N", 0.3333, 0.5, 0.1162], ["N", 0.5, 0.8333, 0.1162], ["N", 0.5, 0.3333, 0.1162], ["N", 0.6667, 0.6667, 0.1162], ["N", 0.8333, 1.0, 0.1162], ["N", 0.6667, 0.1667, 0.1162], ["N", 0.8333, 0.5, 0.1162], ["N", 0.0, 0.8333, 0.1162], ["N", 1.0, 0.3333, 0.1162], ["Ga", 0.1667, 0.6667, 0.1552], ["Ga", 0.3333, 1.0, 0.1552], ["Ga", 0.1667, 0.1667, 0.1552], ["Ga", 0.3333, 0.5, 0.1552], ["Ga", 0.5, 0.8333, 0.1552], ["Ga", 0.5, 0.3333, 0.1552], ["Ga", 0.6667, 0.6667, 0.1552], ["Ga", 0.8333, 1.0, 0.1552], ["Ga", 0.6667, 0.1667, 0.1552], ["Ga", 0.8333, 0.5, 0.1552], ["Ga", 0.0, 0.8333, 0.1552], ["Ga", 1.0, 0.3333, 0.1552], ["N", 0.0, 0.5, 0.1679], ["N", 0.1667, 0.8333, 0.1679], ["N", 0.0, 0.0, 0.1679], ["N", 0.1667, 0.3333, 0.1679], ["N", 0.3333, 0.6667, 0.1679], ["N", 0.3333, 0.1667, 0.1679], ["N", 0.5, 0.5, 0.1679], ["N", 0.6667, 0.8333, 0.1679], ["N", 0.5, 0.0, 0.1679], ["N", 0.6667, 0.3333, 0.1679], ["N", 0.8333, 0.6667, 0.1679], ["N", 0.8333, 0.1667, 0.1679], ["Ga", 0.0, 0.5, 0.2069], ["Ga", 0.1667, 0.8333, 0.2069], ["Ga", 0.0, 0.0, 0.2069], ["Ga", 0.1667, 0.3333, 0.2069], ["Ga", 0.3333, 0.6667, 0.2069], ["Ga", 0.3333, 0.1667, 0.2069], ["Ga", 0.5, 0.5, 0.2069], ["Ga", 0.6667, 0.8333, 0.2069], ["Ga", 0.5, 0.0, 0.2069], ["Ga", 0.6667, 0.3333, 0.2069], ["Ga", 0.8333, 0.6667, 0.2069], ["Ga", 0.8333, 0.1667, 0.2069], ["N", 0.1667, 0.6667, 0.2197], ["N", 0.3333, 1.0, 0.2197], ["N", 0.1667, 0.1667, 0.2197], ["N", 0.3333, 0.5, 0.2197], ["N", 0.5, 0.8333, 0.2197], ["N", 0.5, 0.3333, 0.2197], ["N", 0.6667, 0.6667, 0.2197], ["N", 0.8333, 1.0, 0.2197], ["N", 0.6667, 0.1667, 0.2197], ["N", 0.8333, 0.5, 0.2197], ["N", 0.0, 0.8333, 0.2197], ["N", 1.0, 0.3333, 0.2197], ["H", 0.3333, 1.0, 0.24], ["H", 0.1667, 0.1667, 0.24], ["H", 0.3333, 0.5, 0.24], ["H", 0.5, 0.8333, 0.24], ["H", 0.6667, 0.6667, 0.24], ["H", 0.6667, 0.1667, 0.24], ["H", 0.8333, 0.5, 0.24], ["H", 0.0, 0.8333, 0.24], ["H", 1.0, 0.3333, 0.24], ["Sr", 0.8978, 0.558, 0.8184], ["O", 0.8857, 0.1979, 0.5972], ["Sr", 0.4221, 0.851, 0.6919], ["O", 0.3531, 0.2006, 0.5959], ["O", 0.0408, 0.2247, 0.9078], ["Al", 0.633, 0.4275, 0.7211], ["Sr", 0.482, 0.6739, 0.9299], ["O", 0.2941, 0.2145, 0.8835], ["O", 0.8163, 0.506, 0.7163], ["O", 0.1586, 0.0294, 0.6558], ["O", 0.3008, 0.4725, 0.8977], ["O", 0.8638, 0.0688, 0.8328], ["Sr", 0.448, 0.1041, 0.8847], ["O", 0.5128, 0.2473, 0.8436], ["O", 0.032, 0.5582, 0.9088], ["Sr", 0.1485, 0.4364, 0.9386], ["Sr", 0.428, 0.1822, 0.6813], ["O", 0.2762, 0.8173, 0.7563], ["O", 0.6763, 0.9283, 0.7161], ["Sr", 0.748, 0.8574, 0.6741], ["O", 0.4403, 0.3981, 0.8074], ["O", 0.8034, 0.145, 0.753], ["Sr", 0.6993, 0.8599, 0.8618], ["Sr", 0.4286, 0.2636, 0.7669], ["O", 0.3625, 0.6138, 0.7676], ["Sr", 0.1068, 0.5565, 0.6265], ["O", 0.5382, 0.3295, 0.6413], ["Sr", 0.0477, 0.5498, 0.7012], ["O", 0.2704, 0.254, 0.73], ["O", 0.261, 0.9474, 0.698], ["O", 0.4843, 0.0023, 0.5988], ["Al", 0.5828, 0.3852, 0.8213], ["Sr", 0.81, 0.3637, 0.7588], ["Sr", 0.4093, 0.5149, 0.7231], ["O", 0.4648, 0.9514, 0.8084], ["Sr", 0.7234, 0.596, 0.9333], ["O", 0.1717, 0.0008, 0.9784], ["Sr", 0.1274, 0.5259, 0.8709], ["O", 0.6939, 0.5523, 0.8345], ["O", 0.6076, 0.5156, 0.7482], ["Al", 0.9983, 0.2462, 0.8304], ["O", 0.7001, 0.8406, 0.5947], ["Al", 0.1896, 0.2922, 0.8874], ["O", 0.9459, 0.7489, 0.7863], ["O", 0.9984, 0.5002, 0.9627], ["Al", 0.4354, 0.8308, 0.8348], ["O", 0.8979, 0.1142, 0.6615], ["O", 0.9027, 0.387, 0.658], ["Al", 0.5191, 0.3379, 0.6073], ["Al", 0.7952, 0.9875, 0.7431], ["Al", 0.2374, 0.6435, 0.7503], ["O", 0.6719, 0.3461, 0.5941], ["Sr", 0.6721, 0.1531, 0.8285], ["O", 0.6155, 0.2688, 0.9634], ["Sr", 0.558, 0.0125, 0.9541], ["O", 0.5661, 0.0778, 0.6683], ["O", 0.0633, 0.5099, 0.7553], ["O", 0.3869, 0.0077, 0.9273], ["O", 0.4948, 0.7318, 0.6625], ["O", 0.7249, 0.6743, 0.6466], ["Al", 0.1152, 0.8761, 0.6761], ["O", 0.2503, 0.7073, 0.8349], ["Sr", 0.2654, 0.193, 0.8315], ["Sr", 0.1273, 0.7386, 0.9418], ["Sr", 0.2495, 0.9699, 0.6171], ["O", 0.5011, 0.4994, 0.9585], ["Sr", 0.2099, 0.8482, 0.7996], ["O", 0.666, 0.8515, 0.9589], ["Sr", 0.283, 0.5124, 0.8115], ["O", 0.8207, 0.167, 0.96], ["O", 0.5273, 0.4968, 0.5968], ["O", 0.3037, 0.6454, 0.5963], ["Sr", 0.9488, 0.0631, 0.943], ["O", 0.3209, 0.6963, 0.9602], ["O", 0.6815, 0.3538, 0.7974], ["O", 0.0933, 0.2587, 0.8007], ["O", 0.9715, 0.8437, 0.6972], ["O", 0.5507, 0.45, 0.6931], ["O", 0.5318, 0.946, 0.8613], ["Sr", 0.7685, 0.5137, 0.6661], ["Sr", 0.8124, 0.7161, 0.606], ["Sr", 0.0451, 0.1409, 0.6226], ["O", 0.1478, 0.2592, 0.9656], ["Sr", 0.0795, 0.1194, 0.6962], ["O", 0.6132, 0.3619, 0.9084], ["Sr", 0.1809, 0.9721, 0.7403], ["O", 0.2784, 0.6348, 0.7165], ["O", 0.039, 0.9575, 0.5937], ["Sr", 0.5301, 0.465, 0.8767], ["Sr", 0.8466, 0.7273, 0.7408], ["O", 0.0115, 0.3091, 0.7018], ["O", 0.031, 0.6623, 0.5854], ["Sr", 0.0764, 0.2859, 0.752], ["O", 0.906, 0.7189, 0.9636], ["Al", 0.9953, 0.299, 0.6664], ["Sr", 0.9615, 0.9893, 0.7931], ["Sr", 0.4125, 0.2476, 0.9395], ["Sr", 0.8184, 0.354, 0.9316], ["O", 0.2222, 0.0617, 0.7889], ["Sr", 0.4607, 0.5121, 0.6495], ["O", 0.9686, 0.0188, 0.741], ["Sr", 0.6218, 0.6437, 0.794], ["O", 0.5166, 0.7304, 0.8266], ["O", 0.5804, 0.2515, 0.7283], ["O", 0.6555, 0.6976, 0.8976], ["O", 0.1444, 0.3127, 0.8533], ["O", 0.1056, 0.734, 0.6574], ["Sr", 0.5093, 0.8169, 0.6186], ["O", 0.9395, 0.3687, 0.8326], ["Sr", 0.737, 0.1708, 0.7025], ["Sr", 0.6995, 0.1914, 0.6276], ["Sr", 0.5204, 0.8844, 0.7686], ["O", 0.1528, 0.3711, 0.6482], ["O", 0.7286, 0.8555, 0.7678]]}, "structure_after_r2scan": {"lattice_angstrom": [[9.567, 5.524, 0.0], [-9.567, 5.524, 0.0], [0.0, 0.0, 50.206]], "sites_fractional": [["Ga", 0.0061, 0.5214, 0.5588], ["Ga", 0.1475, 0.8109, 0.5586], ["Ga", 0.0012, 0.9942, 0.5606], ["Ga", 0.1661, 0.337, 0.5528], ["Ga", 0.3318, 0.6649, 0.5609], ["Ga", 0.3327, 0.1685, 0.5599], ["Ga", 0.5027, 0.4988, 0.5605], ["Ga", 0.673, 0.8416, 0.5598], ["Ga", 0.4951, 0.9994, 0.5627], ["Ga", 0.6661, 0.329, 0.5587], ["Ga", 0.8335, 0.6623, 0.5487], ["Ga", 0.839, 0.1705, 0.5626], ["N", 0.1753, 0.6675, 0.5435], ["N", 0.3214, 0.9923, 0.5487], ["N", 0.1648, 0.1674, 0.5467], ["N", 0.3382, 0.501, 0.5466], ["N", 0.5003, 0.834, 0.5478], ["N", 0.5002, 0.3321, 0.5457], ["N", 0.6662, 0.6669, 0.5459], ["N", 0.8417, 0.0066, 0.5467], ["N", 0.6668, 0.162, 0.5475], ["N", 0.8312, 0.4937, 0.5444], ["N", 0.9982, 0.8318, 0.5437], ["N", 0.0015, 0.3452, 0.5473], ["Ga", 0.1685, 0.6671, 0.5062], ["Ga", 0.3324, 0.9985, 0.5087], ["Ga", 0.1666, 0.1652, 0.5071], ["Ga", 0.3357, 0.5024, 0.5071], ["Ga", 0.4995, 0.8341, 0.5086], ["Ga", 0.5001, 0.3333, 0.5074], ["Ga", 0.6635, 0.6671, 0.5066], ["Ga", 0.8347, 0.0015, 0.5081], ["Ga", 0.6663, 0.1645, 0.5085], ["Ga", 0.8327, 0.496, 0.5056], ["Ga", 0.0027, 0.8362, 0.5055], ["Ga", 0.9977, 0.3343, 0.5074], ["N", 0.0, 0.5, 0.4944], ["N", 0.1667, 0.8333, 0.4944], ["N", 0.0, 0.0, 0.4944], ["N", 0.1667, 0.3333, 0.4944], ["N", 0.3333, 0.6667, 0.4944], ["N", 0.3333, 0.1667, 0.4944], ["N", 0.5, 0.5, 0.4944], ["N", 0.6667, 0.8333, 0.4944], ["N", 0.5, 0.0, 0.4944], ["N", 0.6667, 0.3333, 0.4944], ["N", 0.8333, 0.6667, 0.4944], ["N", 0.8333, 0.1667, 0.4944], ["Ga", 0.0, 0.5, 0.4554], ["Ga", 0.1667, 0.8333, 0.4554], ["Ga", 0.0, 0.0, 0.4554], ["Ga", 0.1667, 0.3333, 0.4554], ["Ga", 0.3333, 0.6667, 0.4554], ["Ga", 0.3333, 0.1667, 0.4554], ["Ga", 0.5, 0.5, 0.4554], ["Ga", 0.6667, 0.8333, 0.4554], ["Ga", 0.5, 0.0, 0.4554], ["Ga", 0.6667, 0.3333, 0.4554], ["Ga", 0.8333, 0.6667, 0.4554], ["Ga", 0.8333, 0.1667, 0.4554], ["N", 0.1667, 0.6667, 0.4426], ["N", 0.3333, 1.0, 0.4426], ["N", 0.1667, 0.1667, 0.4426], ["N", 0.3333, 0.5, 0.4426], ["N", 0.5, 0.8333, 0.4426], ["N", 0.5, 0.3333, 0.4426], ["N", 0.6667, 0.6667, 0.4426], ["N", 0.8333, 1.0, 0.4426], ["N", 0.6667, 0.1667, 0.4426], ["N", 0.8333, 0.5, 0.4426], ["N", 0.0, 0.8333, 0.4426], ["N", 1.0, 0.3333, 0.4426], ["Ga", 0.1667, 0.6667, 0.4037], ["Ga", 0.3333, 1.0, 0.4037], ["Ga", 0.1667, 0.1667, 0.4037], ["Ga", 0.3333, 0.5, 0.4037], ["Ga", 0.5, 0.8333, 0.4037], ["Ga", 0.5, 0.3333, 0.4037], ["Ga", 0.6667, 0.6667, 0.4037], ["Ga", 0.8333, 1.0, 0.4037], ["Ga", 0.6667, 0.1667, 0.4037], ["Ga", 0.8333, 0.5, 0.4037], ["Ga", 0.0, 0.8333, 0.4037], ["Ga", 1.0, 0.3333, 0.4037], ["N", 0.0, 0.5, 0.3909], ["N", 0.1667, 0.8333, 0.3909], ["N", 0.0, 0.0, 0.3909], ["N", 0.1667, 0.3333, 0.3909], ["N", 0.3333, 0.6667, 0.3909], ["N", 0.3333, 0.1667, 0.3909], ["N", 0.5, 0.5, 0.3909], ["N", 0.6667, 0.8333, 0.3909], ["N", 0.5, 0.0, 0.3909], ["N", 0.6667, 0.3333, 0.3909], ["N", 0.8333, 0.6667, 0.3909], ["N", 0.8333, 0.1667, 0.3909], ["Ga", 0.0, 0.5, 0.3519], ["Ga", 0.1667, 0.8333, 0.3519], ["Ga", 0.0, 0.0, 0.3519], ["Ga", 0.1667, 0.3333, 0.3519], ["Ga", 0.3333, 0.6667, 0.3519], ["Ga", 0.3333, 0.1667, 0.3519], ["Ga", 0.5, 0.5, 0.3519], ["Ga", 0.6667, 0.8333, 0.3519], ["Ga", 0.5, 0.0, 0.3519], ["Ga", 0.6667, 0.3333, 0.3519], ["Ga", 0.8333, 0.6667, 0.3519], ["Ga", 0.8333, 0.1667, 0.3519], ["N", 0.1667, 0.6667, 0.3392], ["N", 0.3333, 1.0, 0.3392], ["N", 0.1667, 0.1667, 0.3392], ["N", 0.3333, 0.5, 0.3392], ["N", 0.5, 0.8333, 0.3392], ["N", 0.5, 0.3333, 0.3392], ["N", 0.6667, 0.6667, 0.3392], ["N", 0.8333, 1.0, 0.3392], ["N", 0.6667, 0.1667, 0.3392], ["N", 0.8333, 0.5, 0.3392], ["N", 0.0, 0.8333, 0.3392], ["N", 1.0, 0.3333, 0.3392], ["H", 0.3333, 1.0, 0.3189], ["H", 0.1667, 0.1667, 0.3189], ["H", 0.3333, 0.5, 0.3189], ["H", 0.5, 0.8333, 0.3189], ["H", 0.6667, 0.6667, 0.3189], ["H", 0.6667, 0.1667, 0.3189], ["H", 0.8333, 0.5, 0.3189], ["H", 0.0, 0.8333, 0.3189], ["H", 1.0, 0.3333, 0.3189], ["Ga", 0.9936, 0.5002, 0.9986], ["Ga", 0.1642, 0.849, 0.003], ["Ga", 0.0188, 1.0, 0.0029], ["Ga", 0.1649, 0.3258, 0.9995], ["Ga", 0.3269, 0.6703, 0.9967], ["Ga", 0.3166, 0.152, 0.0026], ["Ga", 0.4988, 0.5008, 0.9956], ["Ga", 0.6722, 0.8345, 0.9954], ["Ga", 0.505, 0.9996, 0.0128], ["Ga", 0.6557, 0.3241, 0.9978], ["Ga", 0.8391, 0.6714, 0.9975], ["Ga", 0.8389, 0.1717, 0.997], ["N", 0.1634, 0.6748, 0.0115], ["N", 0.3389, 0.0005, 0.0159], ["N", 0.1672, 0.17, 0.0167], ["N", 0.3317, 0.5034, 0.0103], ["N", 0.502, 0.8297, 0.0122], ["N", 0.489, 0.3276, 0.011], ["N", 0.6669, 0.6669, 0.0104], ["N", 0.8427, 0.002, 0.0098], ["N", 0.6731, 0.1676, 0.0137], ["N", 0.8228, 0.4952, 0.0114], ["N", 0.9941, 0.8281, 0.0161], ["N", 0.0011, 0.3359, 0.0121], ["Ga", 0.166, 0.6668, 0.0507], ["Ga", 0.3312, 0.0002, 0.0544], ["Ga", 0.1663, 0.1679, 0.0538], ["Ga", 0.3334, 0.4997, 0.0498], ["Ga", 0.5002, 0.8268, 0.052], ["Ga", 0.4989, 0.3341, 0.0504], ["Ga", 0.6672, 0.6663, 0.0497], ["Ga", 0.8344, 0.0004, 0.05], ["Ga", 0.6729, 0.1724, 0.0526], ["Ga", 0.8322, 0.5004, 0.0503], ["Ga", 0.9977, 0.8317, 0.0534], ["Ga", 0.0006, 0.3338, 0.0507], ["N", 0.0, 0.5, 0.0645], ["N", 0.1667, 0.8333, 0.0645], ["N", 0.0, 0.0, 0.0645], ["N", 0.1667, 0.3333, 0.0645], ["N", 0.3333, 0.6667, 0.0645], ["N", 0.3333, 0.1667, 0.0645], ["N", 0.5, 0.5, 0.0645], ["N", 0.6667, 0.8333, 0.0645], ["N", 0.5, 0.0, 0.0645], ["N", 0.6667, 0.3333, 0.0645], ["N", 0.8333, 0.6667, 0.0645], ["N", 0.8333, 0.1667, 0.0645], ["Ga", 0.0, 0.5, 0.1035], ["Ga", 0.1667, 0.8333, 0.1035], ["Ga", 0.0, 0.0, 0.1035], ["Ga", 0.1667, 0.3333, 0.1035], ["Ga", 0.3333, 0.6667, 0.1035], ["Ga", 0.3333, 0.1667, 0.1035], ["Ga", 0.5, 0.5, 0.1035], ["Ga", 0.6667, 0.8333, 0.1035], ["Ga", 0.5, 0.0, 0.1035], ["Ga", 0.6667, 0.3333, 0.1035], ["Ga", 0.8333, 0.6667, 0.1035], ["Ga", 0.8333, 0.1667, 0.1035], ["N", 0.1667, 0.6667, 0.1162], ["N", 0.3333, 1.0, 0.1162], ["N", 0.1667, 0.1667, 0.1162], ["N", 0.3333, 0.5, 0.1162], ["N", 0.5, 0.8333, 0.1162], ["N", 0.5, 0.3333, 0.1162], ["N", 0.6667, 0.6667, 0.1162], ["N", 0.8333, 1.0, 0.1162], ["N", 0.6667, 0.1667, 0.1162], ["N", 0.8333, 0.5, 0.1162], ["N", 0.0, 0.8333, 0.1162], ["N", 1.0, 0.3333, 0.1162], ["Ga", 0.1667, 0.6667, 0.1552], ["Ga", 0.3333, 1.0, 0.1552], ["Ga", 0.1667, 0.1667, 0.1552], ["Ga", 0.3333, 0.5, 0.1552], ["Ga", 0.5, 0.8333, 0.1552], ["Ga", 0.5, 0.3333, 0.1552], ["Ga", 0.6667, 0.6667, 0.1552], ["Ga", 0.8333, 1.0, 0.1552], ["Ga", 0.6667, 0.1667, 0.1552], ["Ga", 0.8333, 0.5, 0.1552], ["Ga", 0.0, 0.8333, 0.1552], ["Ga", 1.0, 0.3333, 0.1552], ["N", 0.0, 0.5, 0.1679], ["N", 0.1667, 0.8333, 0.1679], ["N", 0.0, 0.0, 0.1679], ["N", 0.1667, 0.3333, 0.1679], ["N", 0.3333, 0.6667, 0.1679], ["N", 0.3333, 0.1667, 0.1679], ["N", 0.5, 0.5, 0.1679], ["N", 0.6667, 0.8333, 0.1679], ["N", 0.5, 0.0, 0.1679], ["N", 0.6667, 0.3333, 0.1679], ["N", 0.8333, 0.6667, 0.1679], ["N", 0.8333, 0.1667, 0.1679], ["Ga", 0.0, 0.5, 0.2069], ["Ga", 0.1667, 0.8333, 0.2069], ["Ga", 0.0, 0.0, 0.2069], ["Ga", 0.1667, 0.3333, 0.2069], ["Ga", 0.3333, 0.6667, 0.2069], ["Ga", 0.3333, 0.1667, 0.2069], ["Ga", 0.5, 0.5, 0.2069], ["Ga", 0.6667, 0.8333, 0.2069], ["Ga", 0.5, 0.0, 0.2069], ["Ga", 0.6667, 0.3333, 0.2069], ["Ga", 0.8333, 0.6667, 0.2069], ["Ga", 0.8333, 0.1667, 0.2069], ["N", 0.1667, 0.6667, 0.2197], ["N", 0.3333, 1.0, 0.2197], ["N", 0.1667, 0.1667, 0.2197], ["N", 0.3333, 0.5, 0.2197], ["N", 0.5, 0.8333, 0.2197], ["N", 0.5, 0.3333, 0.2197], ["N", 0.6667, 0.6667, 0.2197], ["N", 0.8333, 1.0, 0.2197], ["N", 0.6667, 0.1667, 0.2197], ["N", 0.8333, 0.5, 0.2197], ["N", 0.0, 0.8333, 0.2197], ["N", 1.0, 0.3333, 0.2197], ["H", 0.3333, 1.0, 0.24], ["H", 0.1667, 0.1667, 0.24], ["H", 0.3333, 0.5, 0.24], ["H", 0.5, 0.8333, 0.24], ["H", 0.6667, 0.6667, 0.24], ["H", 0.6667, 0.1667, 0.24], ["H", 0.8333, 0.5, 0.24], ["H", 0.0, 0.8333, 0.24], ["H", 1.0, 0.3333, 0.24], ["Sr", 0.8811, 0.5492, 0.8187], ["O", 0.8802, 0.1992, 0.5975], ["Sr", 0.3907, 0.8434, 0.6893], ["O", 0.3501, 0.2015, 0.5959], ["O", 0.0274, 0.2288, 0.9088], ["Al", 0.6133, 0.4287, 0.7216], ["Sr", 0.4804, 0.6677, 0.9313], ["O", 0.2802, 0.2128, 0.8858], ["O", 0.7958, 0.5075, 0.7165], ["O", 0.1493, 0.0351, 0.657], ["O", 0.2894, 0.4722, 0.8995], ["O", 0.8534, 0.0652, 0.8348], ["Sr", 0.4352, 0.1002, 0.8853], ["O", 0.4926, 0.2379, 0.8442], ["O", 0.0111, 0.5617, 0.9095], ["Sr", 0.1389, 0.4365, 0.9395], ["Sr", 0.4142, 0.1841, 0.6822], ["O", 0.2494, 0.8113, 0.7584], ["O", 0.6633, 0.9223, 0.7168], ["Sr", 0.7307, 0.8528, 0.6748], ["O", 0.426, 0.3953, 0.8087], ["O", 0.7833, 0.1408, 0.7538], ["Sr", 0.6855, 0.8552, 0.8624], ["Sr", 0.4066, 0.2664, 0.7673], ["O", 0.3345, 0.6061, 0.7684], ["Sr", 0.1043, 0.5625, 0.628], ["O", 0.527, 0.3299, 0.6415], ["Sr", 0.0255, 0.547, 0.7025], ["O", 0.25, 0.2605, 0.7315], ["O", 0.2502, 0.9573, 0.7002], ["O", 0.4798, 0.002, 0.5988], ["Al", 0.566, 0.3771, 0.8222], ["Sr", 0.784, 0.3571, 0.7585], ["Sr", 0.3906, 0.5185, 0.7237], ["O", 0.4488, 0.9409, 0.809], ["Sr", 0.7317, 0.5928, 0.9309], ["O", 0.1727, 0.0009, 0.9783], ["Sr", 0.1088, 0.5228, 0.872], ["O", 0.6789, 0.5418, 0.8361], ["O", 0.5887, 0.5147, 0.7491], ["Al", 0.9843, 0.2438, 0.8323], ["O", 0.6951, 0.8413, 0.595], ["Al", 0.1778, 0.2934, 0.8888], ["O", 0.9214, 0.7461, 0.7884], ["O", 0.9898, 0.5014, 0.9631], ["Al", 0.421, 0.8245, 0.8358], ["O", 0.8793, 0.1146, 0.6616], ["O", 0.8932, 0.3931, 0.658], ["Al", 0.5145, 0.3393, 0.6075], ["Al", 0.778, 0.9843, 0.7444], ["Al", 0.2123, 0.6397, 0.7512], ["O", 0.6671, 0.3461, 0.5947], ["Sr", 0.6557, 0.1454, 0.8284], ["O", 0.6077, 0.261, 0.964], ["Sr", 0.5514, 0.0099, 0.9535], ["O", 0.548, 0.0754, 0.6682], ["O", 0.0373, 0.506, 0.7551], ["O", 0.3722, 0.0006, 0.9283], ["O", 0.4789, 0.7283, 0.6623], ["O", 0.7143, 0.6736, 0.647], ["Al", 0.1095, 0.8834, 0.6772], ["O", 0.2354, 0.7035, 0.8368], ["Sr", 0.2488, 0.1911, 0.8326], ["Sr", 0.1255, 0.7451, 0.9416], ["Sr", 0.2455, 0.9746, 0.6189], ["O", 0.5096, 0.5003, 0.9591], ["Sr", 0.1939, 0.8467, 0.8018], ["O", 0.6618, 0.8554, 0.9596], ["Sr", 0.2708, 0.5097, 0.8129], ["O", 0.8191, 0.1685, 0.9606], ["O", 0.5244, 0.4983, 0.5967], ["O", 0.2977, 0.6412, 0.5963], ["Sr", 0.9423, 0.0617, 0.9433], ["O", 0.3165, 0.6932, 0.9608], ["O", 0.6647, 0.3468, 0.7983], ["O", 0.0772, 0.2576, 0.8023], ["O", 0.9614, 0.8413, 0.6976], ["O", 0.5313, 0.4518, 0.6935], ["O", 0.5186, 0.9425, 0.8621], ["Sr", 0.7447, 0.5041, 0.6665], ["Sr", 0.8053, 0.7158, 0.6067], ["Sr", 0.0334, 0.1394, 0.6241], ["O", 0.1491, 0.2616, 0.9655], ["Sr", 0.0635, 0.1205, 0.6981], ["O", 0.6022, 0.3538, 0.9087], ["Sr", 0.1621, 0.967, 0.7421], ["O", 0.2582, 0.638, 0.7175], ["O", 0.0347, 0.9588, 0.5945], ["Sr", 0.5175, 0.4604, 0.8772], ["Sr", 0.8281, 0.7269, 0.7416], ["O", 0.9885, 0.3059, 0.7025], ["O", 0.028, 0.662, 0.5857], ["Sr", 0.0573, 0.2865, 0.7537], ["O", 0.9013, 0.7261, 0.9635], ["Al", 0.9793, 0.2995, 0.6672], ["Sr", 0.9445, 0.9877, 0.7943], ["Sr", 0.4038, 0.2465, 0.9398], ["Sr", 0.8109, 0.3486, 0.9313], ["O", 0.2051, 0.0596, 0.7902], ["Sr", 0.4445, 0.5089, 0.6496], ["O", 0.9517, 0.0164, 0.7423], ["Sr", 0.6149, 0.6426, 0.7959], ["O", 0.5011, 0.722, 0.8286], ["O", 0.5611, 0.2524, 0.7283], ["O", 0.6499, 0.6934, 0.8984], ["O", 0.1332, 0.3132, 0.8548], ["O", 0.1259, 0.7548, 0.6581], ["Sr", 0.5022, 0.8158, 0.6185], ["O", 0.9222, 0.3629, 0.8353], ["Sr", 0.7163, 0.1597, 0.7032], ["Sr", 0.6924, 0.19, 0.6283], ["Sr", 0.4968, 0.8738, 0.7682], ["O", 0.1391, 0.3693, 0.6496], ["O", 0.7103, 0.853, 0.7692]]}, "definitions": "The barrier for holes is the channel's valence edge less the insulator's, and that for electrons is the insulator's conduction edge less the channel's. By our own rule, the glass's valence edge passes over one filled level for every 20 anions, which in oxides usually puts it 0.2 to 0.7 eV under the highest, and with nitrogen can put it further. Its conduction edge passes over up to as many empty levels that are spread over fewer than ten atoms.", "run_times": ["r²SCAN and HSE06 on the channel's crystal (4 atoms): 11 s on 16 vCPUs (Intel Xeon).", "melt, quench and vibrations of the glass with PET-MAD, 6 runs (105 atoms): 1,555 to 2,218 s each on 4 vCPUs (AMD EPYC).", "r²SCAN relaxation of the glass in the DFT code, 6 runs (105 atoms): 125 to 516 s each on 16 vCPUs (AMD EPYC, Intel Xeon).", "levels of the glass in the DFT code, once with HSE06 and twice with dielectric-dependent PBE0, 6 runs (105 atoms): 268 to 539 s each on 16 vCPUs (AMD EPYC, Intel Xeon).", "melt and quench of the insulator on the channel with PET-MAD, 10 runs (282 atoms): 695 to 1,873 s each on 16 vCPUs (AMD EPYC, Intel Xeon).", "r²SCAN relaxation of the stack in the DFT code, 10 runs (372 atoms): 544 to 1,100 s each on 16 vCPUs (AMD EPYC, Intel Xeon)."]}